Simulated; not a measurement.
{"formula": "CsCeSiS4", "space_group": "Pnma", "property": "electric field gradients and quadrupole couplings", "method": {"name": "r²SCAN+rVV10", "program": "dft", "known_error": "In our tests on 74 crystals, none a known magnet or with a U, 83 quadrupole couplings lay typically 10% from the measured ones, but small ones can be far off, and in four salts with nearly degenerate d orbitals Fe's Mössbauer splittings were mostly 1.6 to 3 times too large."}, "notes": ["The gradients are for atoms at rest. Vzz is the tensor's principal value of largest size. A coupling is the size of eQVzz/h, for the isotope's tabulated quadrupole moment Q (Stone, IAEA, INDC(NDS)-0833, 2021). A site's number counts its element's sites in the structure's order.", "Spin–orbit coupling is left out, which can move the gradients at and beside Ce. In our tests it moved some heavy elements' by next to nothing, and Bi's in Bi₂Se₃ by over half.", "The gradients are those of the magnetic state, whose order, uneven filling of the orbitals or slight distortion can give a site a gradient or an asymmetry that the structure's symmetry forbids. Where it makes a site's atoms differ, the largest is given. An NQR line leaves out the hyperfine field of that order, which would split it.", "The remaining notes are on the crystal's structure and ground state.", "r²SCAN leaves the 4f electron of trivalent Ce at the Fermi level, which can make an insulator a metal. A partly filled 4f shell has several states in r²SCAN, and a calculation can end in one that is up to 0.1 eV per atom above the lowest.", "r²SCAN+rVV10 can choose the wrong magnetic order, or give one to a crystal that really has none."], "caution": "The crystal's structure or ground state is in some doubt; see the notes after the results.", "values": {"sites": {"Cs": {"Vzz_1e21_V_per_m2": 6.74, "asymmetry": 0.2, "isotope": "133Cs", "quadrupole_coupling_size_MHz": 0.559, "highest_NQR_line_MHz": 0.119}, "Ce": {"Vzz_1e21_V_per_m2": null}, "Si": {"Vzz_1e21_V_per_m2": -1.06, "asymmetry": 0.28}, "S1": {"Vzz_1e21_V_per_m2": 8.13, "asymmetry": 0.16, "Vzz_axis": "towards a neighbouring Si", "isotope": "33S", "quadrupole_coupling_size_MHz": 13.6, "highest_NQR_line_MHz": 6.85}, "S2": {"Vzz_1e21_V_per_m2": 10.2, "asymmetry": 0.3, "Vzz_axis": "towards a neighbouring Si", "isotope": "33S", "quadrupole_coupling_size_MHz": 17.2, "highest_NQR_line_MHz": 8.71}, "S3": {"Vzz_1e21_V_per_m2": 8.46, "asymmetry": 0.07, "Vzz_axis": "towards a neighbouring Si", "isotope": "33S", "quadrupole_coupling_size_MHz": 14.2, "highest_NQR_line_MHz": 7.11}}}, "structure": {"cell": {"a": 17.785, "b": 6.665, "c": 6.46}, "sites": [["Cs", "4c", 0.217, 0.25, 0.0082], ["Ce", "4c", 0.4769, 0.25, 0.2118], ["Si", "4c", 0.4124, 0.25, 0.7152], ["S", "4c", 0.0283, 0.25, 0.8676], ["S", "4c", 0.3421, 0.25, 0.4539], ["S", "8d", 0.1056, 0.4988, 0.4114]], "relaxed_in": "r²SCAN+rVV10", "starting_structure": "a calculated one from the Materials Project"}, "ground_state": {"method": "r²SCAN+rVV10", "program": "dft", "energy_above_hull_meV_per_atom": 0, "magnetic_order": "ferromagnetic", "kind_of_order_is_decided_in_this_method": false}, "notes_on_the_results": {"notes": ["In 10²¹ V/m², Vzz comes out as +9.53 (asymmetry 0.58) at Ce. That isn't given as a value, since the f shell may be partly filled, and this calculation can't be relied on for which of its orbitals are filled.", "By Löwdin's projections, S1's p orbital along the axis of Vzz holds 1.39 electrons, and the two across it 1.66 each on average; S2's p orbital along the axis of Vzz holds 1.36 electrons, and the two across it 1.66 each on average; S3's p orbital along the axis of Vzz holds 1.38 electrons, and the two across it 1.63 each on average. These counts move charge from anions to cations, so they compare only between sites with like neighbours, and to about 0.03 electron. In our tests such counts followed large changes of a gradient, but not always those of about 10%.", "The remaining notes are on the crystal's structure and ground state.", "The magnetic order is undecided, since the lowest states are too close to rank with confidence.", "Beside the open 4f shell of trivalent Ce, the gap in r²SCAN+rVV10 usually opens at the 4f levels, and one of this size was typically a third of HSE06's in our tests."]}, "run_times": {"this_property": ["r²SCAN+rVV10 single point with electric field gradients (28 atoms, 60 k-points, spin-polarised): 2.3 min on 16 vCPUs (AMD EPYC).", "r²SCAN+rVV10 single point (28 atoms, 60 k-points, spin-polarised): 2.0 min on 16 vCPUs (AMD EPYC).", "Together these used 69 vCPU-minutes."]}}